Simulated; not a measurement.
{"formula": "KErW2O8", "space_group": "C2/c", "property": "surface energy and band edges", "of": {"face": "(0 0 1)", "termination": "O, with O at 0.14 Å, O at 0.52 Å and O at 0.90 Å beneath it as cut"}, "method": {"name": "r²SCAN on a slab, with HSE06 for the band edges that are marked so", "program": "our DFT code", "known_error": "In our tests on ten faces, ionisation energies were on average 0.4 eV off in HSE06 and 0.8 in r²SCAN, and up to 1.1 and 1.7 too low (MgO), and seven faces' affinities 0.3 and 0.4 eV off on average, and up to 0.9 and 1.2; the surface energy is untested."}, "notes": ["The band edges are the crystal's own, and leave out the face's states in the gap.", "The cut breaks 11.0 K–O (2.79 to 3.01 Å), 7.3 W–O (1.96 to 2.30 Å) and 3.7 Er–O (2.31 Å) bonds per nm², for the two new faces together.", "The band edges leave out the 4f levels of Er, which may really lie in the gap and set the ionisation energy or the affinity.", "The slab is bare and stoichiometric. A learned potential (PET-OMat) chose its cut and starting positions, from which r²SCAN relaxed it, with its middle held. A reconstruction may have been missed.", "The values leave out spin–orbit coupling.", "The remaining notes are on the crystal's structure and ground state.", "Er is calculated as trivalent, with its 4f electrons held in the core, so their moment and levels are left out. Its PAW file is pslibrary's, regenerated with an added f projector that was set by agreement with VASP.", "The gap in r²SCAN is usually too narrow, but the 4f levels that are left out, above all Pr's and Tb's, can really lie inside a wide gap, and make the real one narrower still.", "The ground state's values with spin–orbit coupling are our DFT code's without it, plus the changes that VASP finds in r²SCAN, since our DFT code can't add it with our PAW files that hold 4f electrons in the core."], "caution": "Some of these results are doubtful; see the notes after them.", "structure": {"cell": {"a": 10.614, "b": 10.287, "c": 7.516, "beta": 130.8}, "sites": [["K", "4e", 0, 0.2006, 0.25], ["Er", "4e", 0, 0.7722, 0.25], ["W", "8f", 0.1974, 0.5005, 0.7361], ["O", "8f", 0.0232, 0.391, 0.9692], ["O", "8f", 0.125, 0.0825, 0.6885], ["O", "8f", 0.1918, 0.4236, 0.4443], ["O", "8f", 0.2235, 0.1579, 0.1231]], "relaxed_in": "r²SCAN", "starting_structure": "a calculated one from the Materials Project", "slab": {"atoms": 72, "thickness_A": 17.1, "surface_cell": {"a": 7.39, "b": 7.39, "gamma": 91.8}}}, "values": {"surface_energy_J_per_m2": 0.77, "ionisation_energy_eV": 7.84, "electron_affinity_eV": 3.78, "ionisation_energy_hse06_eV": 8.62, "electron_affinity_hse06_eV": 3.49, "gap_at_face_eV": 3.62, "filled_surface_states_above_valence_top_eV": 0.45, "tensile_surface_stress_averaged_over_directions_N_per_m": 1.5, "outer_atoms_move_out_from_slab_middle_A": {"O": 0.3}}, "ground_state": {"method": "r²SCAN", "program": "our DFT code", "energy_above_hull_meV_per_atom": 0, "magnetic_order_without_4f_moments": "none"}, "notes_on_the_results": {"notes": ["Relaxing moves O atoms by up to 1.3 Å, so the values are of a face that has rearranged, and may no longer end as it was cut.", "The surface stress isn't converged with thickness: a thinner slab gives 1.1 N/m."]}, "run_times": {"this_property": ["The learned potential PET-OMat, first guess at the structure, which DFT may not use (24 atoms): 16 s on 4 vCPUs (AMD EPYC).", "The learned potential PET-OMat, screening and relaxations of candidate slabs, 3 runs (at most 128 atoms): from 3.2 min (1 face) to 12 min (12 faces) on 16 vCPUs, summing to 19 min.", "Our DFT code, r²SCAN relaxation in a fixed cell, 6 runs (cell with vacuum): from 33 s (48 atoms, 9 k-points, 8 steps) to 93 s (120 atoms, 6 k-points, 7 steps) on 16 vCPUs, summing to 5.7 min.", "Our DFT code, r²SCAN single point, 8 runs (cell with vacuum): from 10 s (48 atoms, 4 k-points) to 47 s (120 atoms, 6 k-points) on 16 vCPUs, summing to 3.0 min.", "Our DFT code, r²SCAN single point, 4 runs: from 13 s (24 atoms, 36 k-points) to 19 s (48 atoms, 4 k-points, cell with vacuum) on 4 vCPUs (AMD EPYC), summing to 58 s.", "Our DFT code, r²SCAN single point with band energies, 3 runs (cell with vacuum): from 48 s (72 atoms, 9 k-points, bands at 20 k-points) to 3.2 min (120 atoms, 6 k-points, bands at 17 k-points) on 16 vCPUs, summing to 5.0 min.", "Our DFT code, r²SCAN single point with band energies, 2 runs (24 atoms, bands at 1 k-point): 8 s (16 k-points) and 8 s (3×3×3 k-mesh) on 4 vCPUs (AMD EPYC).", "Our DFT code, HSE06 single point with band energies (24 atoms, 16 k-points, bands at 2 k-points): 68 s on 16 vCPUs (AMD EPYC).", "Our DFT code, HSE06 single point, 2 runs (48 atoms, 4 k-points, cell with vacuum): 7.8 to 11 min each on 16 vCPUs (AMD EPYC).", "Our DFT code, HSE06 single point (72 atoms, 4 k-points, cell with vacuum): 24 min on 32 vCPUs (AMD EPYC).", "Together these used 27 vCPU-hours.", "These runs were for 3 cuts of its faces together."]}}